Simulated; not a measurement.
{"formula": "Sn2B2O5", "space_group": "P1", "property": "electric field gradients and quadrupole couplings", "method": {"name": "r²SCAN", "program": "dft", "known_error": "In our tests on 74 crystals, 83 quadrupole couplings of various elements lay typically 10% from the measured ones, and within 25% four times in five, though small ones can be far off."}, "notes": ["The gradients are for atoms at rest. Vzz is the tensor's principal value of largest size. A coupling is the size of eQVzz/h, for the isotope's tabulated quadrupole moment Q (Stone, IAEA, INDC(NDS)-0833, 2021). A site's number counts its element's sites in the structure's order.", "Spin–orbit coupling is left out, which can move the gradients at and beside Sn. In our tests it moved some heavy elements' by next to nothing, and Bi's in Bi₂Se₃ by over half.", "The remaining notes are on the crystal's structure and ground state.", "The gap in r²SCAN is typically 20 to 30% too narrow, by our tests."], "caution": "Some of these results are doubtful; see the notes after them.", "structure": {"cell": {"a": 6.851, "b": 7.158, "c": 7.808, "alpha": 76.76, "beta": 77.17, "gamma": 72.99}, "sites": [["Sn", "1a", 0, 0, 0], ["Sn", "1a", 0.003, 0.0504, 0.5154], ["Sn", "1a", 0.1807, 0.5266, 0.3263], ["Sn", "1a", 0.5665, 0.9472, 0.8605], ["Sn", "1a", 0.6698, 0.468, 0.648], ["Sn", "1a", 0.7456, 0.4684, 0.179], ["B", "1a", 0.0379, 0.6313, 0.7962], ["B", "1a", 0.1864, 0.2974, 0.6969], ["B", "1a", 0.1968, 0.3375, 1.0013], ["B", "1a", 0.4974, 0.8446, 0.3984], ["B", "1a", 0.5226, 0.1455, 0.1619], ["B", "1a", 0.533, 0.1466, 0.4837], ["O", "1a", 0.0143, 0.259, 0.0804], ["O", "1a", 0.0453, 0.1679, 0.7296], ["O", "1a", 0.0676, 0.5101, 0.6732], ["O", "1a", 0.1181, 0.5547, 0.9507], ["O", "1a", 0.3061, 0.2517, 0.8409], ["O", "1a", 0.3227, 0.2792, 0.521], ["O", "1a", 0.3335, 0.3052, 0.1322], ["O", "1a", 0.4745, 0.9525, 0.2322], ["O", "1a", 0.5006, 0.6479, 0.4407], ["O", "1a", 0.5268, 0.9387, 0.5238], ["O", "1a", 0.6173, 0.2021, 0.2935], ["O", "1a", 0.6654, 0.1646, 0.6024], ["O", "1a", 0.6719, 0.1241, 0.9962], ["O", "1a", 0.903, 0.4072, 0.4052], ["O", "1a", 0.9259, 0.8256, 0.7657]], "relaxed_in": "r²SCAN", "starting_structure": "a guess, made by putting other elements into another crystal's structure, and relaxing or resizing it with learned potentials"}, "values": {"sites": {"Sn1": {"Vzz_1e21_V_per_m2": -23.7, "asymmetry": 0.29}, "Sn2": {"Vzz_1e21_V_per_m2": -23.9, "asymmetry": 0.05}, "Sn3": {"Vzz_1e21_V_per_m2": -20.2, "asymmetry": 0.36}, "Sn4": {"Vzz_1e21_V_per_m2": -21.6, "asymmetry": 0.09}, "Sn5": {"Vzz_1e21_V_per_m2": -24.8, "asymmetry": 0.59}, "Sn6": {"Vzz_1e21_V_per_m2": -26.6, "asymmetry": 0.46}, "B1": {"Vzz_1e21_V_per_m2": 2.54, "asymmetry": 0.18, "Vzz_axis": "at 89° to its shortest bond (to O)", "isotope": "11B", "quadrupole_coupling_size_MHz": 2.5, "highest_NQR_line_MHz": 1.26}, "B2": {"Vzz_1e21_V_per_m2": -0.34, "asymmetry": 0.64, "Vzz_axis": "at 45° to its shortest bond (to O)", "isotope": "11B", "quadrupole_coupling_size_MHz": 0.335, "highest_NQR_line_MHz": 0.179}, "B3": {"Vzz_1e21_V_per_m2": 0.22, "asymmetry": 0.39, "Vzz_axis": "at 29° to its shortest bond (to O)", "isotope": "11B", "quadrupole_coupling_size_MHz": 0.219, "highest_NQR_line_MHz": 0.112}, "B4": {"Vzz_1e21_V_per_m2": 2.46, "asymmetry": 0.28, "Vzz_axis": "at 90° to its shortest bond (to O)", "isotope": "11B", "quadrupole_coupling_size_MHz": 2.42, "highest_NQR_line_MHz": 1.22}, "B5": {"Vzz_1e21_V_per_m2": 0.44, "asymmetry": 0.42, "Vzz_axis": "towards a neighbouring O", "isotope": "11B", "quadrupole_coupling_size_MHz": 0.436, "highest_NQR_line_MHz": 0.225}, "B6": {"Vzz_1e21_V_per_m2": -0.23, "asymmetry": 0.54, "Vzz_axis": "at 27° to its shortest bond (to O)", "isotope": "11B", "quadrupole_coupling_size_MHz": 0.223, "highest_NQR_line_MHz": 0.117}, "O1": {"Vzz_1e21_V_per_m2": -8.24, "asymmetry": 0.45, "isotope": "17O", "quadrupole_coupling_size_MHz": 5.1, "highest_NQR_line_MHz": 1.48}, "O2": {"Vzz_1e21_V_per_m2": -7.15, "asymmetry": 0.48, "isotope": "17O", "quadrupole_coupling_size_MHz": 4.42, "highest_NQR_line_MHz": 1.27}, "O3": {"Vzz_1e21_V_per_m2": 7.9, "asymmetry": 0.22, "isotope": "17O", "quadrupole_coupling_size_MHz": 4.89, "highest_NQR_line_MHz": 1.45}, "O4": {"Vzz_1e21_V_per_m2": 7.86, "asymmetry": 0.06, "isotope": "17O", "quadrupole_coupling_size_MHz": 4.87, "highest_NQR_line_MHz": 1.46}, "O5": {"Vzz_1e21_V_per_m2": -8.75, "asymmetry": 0.81, "isotope": "17O", "quadrupole_coupling_size_MHz": 5.41, "highest_NQR_line_MHz": 1.48}, "O6": {"Vzz_1e21_V_per_m2": -10.1, "asymmetry": 0.55, "isotope": "17O", "quadrupole_coupling_size_MHz": 6.23, "highest_NQR_line_MHz": 1.77}, "O7": {"Vzz_1e21_V_per_m2": -10.5, "asymmetry": 0.63, "isotope": "17O", "quadrupole_coupling_size_MHz": 6.5, "highest_NQR_line_MHz": 1.83}, "O8": {"Vzz_1e21_V_per_m2": 8.67, "asymmetry": 0.24, "isotope": "17O", "quadrupole_coupling_size_MHz": 5.37, "highest_NQR_line_MHz": 1.59}, "O9": {"Vzz_1e21_V_per_m2": 5.77, "asymmetry": 0.57, "isotope": "17O", "quadrupole_coupling_size_MHz": 3.57, "highest_NQR_line_MHz": 1.01}, "O10": {"Vzz_1e21_V_per_m2": 8.24, "asymmetry": 0.14, "isotope": "17O", "quadrupole_coupling_size_MHz": 5.1, "highest_NQR_line_MHz": 1.52}, "O11": {"Vzz_1e21_V_per_m2": -9.63, "asymmetry": 0.42, "isotope": "17O", "quadrupole_coupling_size_MHz": 5.96, "highest_NQR_line_MHz": 1.73}, "O12": {"Vzz_1e21_V_per_m2": 4.43, "asymmetry": 0.11, "isotope": "17O", "quadrupole_coupling_size_MHz": 2.74, "highest_NQR_line_MHz": 0.821}, "O13": {"Vzz_1e21_V_per_m2": -7.44, "asymmetry": 0.59, "isotope": "17O", "quadrupole_coupling_size_MHz": 4.61, "highest_NQR_line_MHz": 1.3}, "O14": {"Vzz_1e21_V_per_m2": -3.34, "asymmetry": 0.23, "isotope": "17O", "quadrupole_coupling_size_MHz": 2.07, "highest_NQR_line_MHz": 0.614}, "O15": {"Vzz_1e21_V_per_m2": -6.86, "asymmetry": 0.57, "isotope": "17O", "quadrupole_coupling_size_MHz": 4.25, "highest_NQR_line_MHz": 1.21}}}, "ground_state": {"method": "r²SCAN", "program": "dft", "energy_above_hull_meV_per_atom": 31, "magnetic_order": "none"}, "notes_on_the_results": {"notes": ["By Löwdin's projections, B1's p orbital along the axis of Vzz holds 0.53 electrons, and the two across it 0.63 each on average; B4's p orbital along the axis of Vzz holds 0.55 electrons, and the two across it 0.63 each on average; B5's p orbital along the axis of Vzz holds 0.58 electrons, and the two across it 0.60 each on average. These counts move charge from anions to cations, so they compare only between sites with like neighbours, and to about 0.03 electron. In our tests an imbalance of under 0.2 electron followed the gradient poorly.", "Where the asymmetry is near 1, Vzz's sign and axis say little."]}, "run_times": {"this_property": ["r²SCAN single point with electric field gradients (27 atoms, 120 k-points): 22 s on 16 vCPUs (AMD EPYC).", "r²SCAN single point (27 atoms, 120 k-points): 41 s on 16 vCPUs (AMD EPYC).", "Together these used 17 vCPU-minutes."]}}